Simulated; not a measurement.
{"material": "amorphous Ge₈Se₇₂Te₂₀", "nominal_atomic_percent": {"Ge": 8.0, "Se": 72.0, "Te": 20.0}, "how_its_cells_were_made": "A learned potential (a NEP) cooled 6 melts of about 100 atoms (starting temperature 1200 K) at 0.7 K/ps, under 0.3 GPa, and another, PET-MAD, annealed them. VASP, in r²SCAN+rVV10 without spin, then relaxed each glass's atoms and volume at 0 K. The melts were cooled under a load, which was chosen to bring six trial glasses near their measured densities. So fast a quench leaves more disorder than a real glass has, and the composition may really crystallise or unmix.", "cell": "Number 4 of 6. One cell's values scatter about the glass's.", "atoms_in_the_cell": {"Ge": 8, "Se": 72, "Te": 20}, "structure": {"method": "A learned potential's quench, last relaxed in r²SCAN+rVV10 by our DFT code.", "cubic_cell_side_angstrom": 14.834, "positions_angstrom": {"Ge": [[11.03, 11.49, 5.91], [4.6, 12.76, 1.51], [0.25, 1.1, 12.66], [12.2, 12.01, 10.95], [1.95, 10.73, 1.18], [3.42, 0.97, 10.99], [14.68, 7.33, 5.37], [14.78, 8.3, 2.56]], "Se": [[3.13, 8.64, 1.11], [13.18, 10.94, 4.97], [14.65, 7.14, 13.08], [6.21, 11.58, 6.37], [12.59, 5.38, 10.19], [2.16, 12.05, 14.11], [0.94, 3.11, 13.84], [10.09, 0.13, 4.86], [0.32, 10.13, 11.07], [4.71, 11.76, 14.13], [3.89, 0.11, 0.78], [9.44, 12.69, 4.58], [4.84, 9.83, 5.74], [4.03, 6.42, 6.25], [11.24, 12.84, 7.83], [9.68, 6.19, 1.88], [11.3, 14.17, 11.08], [11.34, 12.2, 1.19], [4.17, 0.41, 8.76], [5.95, 7.2, 7.36], [6.05, 5.89, 9.3], [10.93, 5.44, 6.66], [8.76, 10.74, 10.22], [7.39, 11.31, 13.86], [10.53, 10.42, 11.7], [10.5, 13.55, 14.24], [2.01, 11.98, 9.1], [14.07, 7.86, 7.55], [5.39, 0.87, 12.3], [1.02, 14.66, 2.25], [10.9, 3.0, 6.81], [13.97, 8.08, 11.02], [14.6, 2.28, 7.57], [12.05, 8.75, 14.54], [2.09, 5.23, 2.4], [0.25, 6.2, 1.36], [3.03, 11.77, 3.01], [5.71, 9.2, 3.57], [2.03, 6.56, 12.71], [13.66, 2.3, 11.21], [1.51, 8.68, 4.3], [2.11, 1.01, 4.01], [9.38, 8.42, 4.71], [14.33, 12.91, 5.57], [6.61, 13.09, 2.75], [12.66, 1.61, 0.06], [14.0, 11.65, 12.47], [10.54, 10.03, 1.1], [0.59, 5.12, 5.38], [1.71, 14.34, 11.66], [13.01, 11.53, 8.78], [3.18, 10.02, 8.56], [13.92, 14.53, 14.22], [1.46, 5.75, 9.07], [7.96, 3.78, 7.95], [14.46, 10.32, 1.39], [14.38, 2.88, 0.95], [10.45, 5.23, 14.69], [5.29, 12.35, 10.48], [9.83, 9.56, 6.7], [10.77, 0.94, 2.78], [7.92, 9.89, 3.57], [2.5, 13.87, 7.78], [4.72, 4.81, 4.69], [4.03, 5.64, 1.05], [2.91, 3.28, 11.31], [12.92, 2.34, 5.88], [7.37, 6.4, 1.93], [4.24, 6.87, 10.47], [2.67, 3.79, 8.98], [6.96, 8.29, 0.55], [12.85, 7.77, 3.86]], "Te": [[4.42, 1.4, 2.92], [6.41, 2.48, 10.49], [5.86, 7.39, 13.23], [14.08, 5.15, 7.79], [4.43, 2.67, 6.05], [4.89, 9.54, 10.47], [13.0, 0.67, 9.41], [3.35, 8.76, 13.38], [5.41, 13.57, 4.98], [7.31, 2.27, 6.18], [7.2, 3.74, 14.24], [7.67, 14.57, 7.65], [8.61, 0.91, 9.87], [10.49, 6.16, 9.02], [13.79, 14.56, 3.72], [4.64, 3.35, 14.79], [8.16, 14.25, 0.04], [8.66, 1.84, 1.42], [10.52, 7.31, 13.17], [7.48, 12.54, 11.63]]}}, "density": {"method": "The volume that VASP's r²SCAN+rVV10 gave after the learned potential's quench.", "known_error": "It was about 4% under the measured density in 32 chalcogenide glasses and films.", "g_per_cm3": 4.49}, "thermal_conductivity": {"method": "Calculated by the harmonic theory of Allen and Feldman, in r²SCAN+rVV10 without spin, by our plane-wave PAW DFT code. That relaxed the cell's atoms again at its volume, to 0.003 eV/Å, and found its force constants by perturbation theory, at 300 eV and Γ. They were interpolated to 4×4×4 wavevectors. The long-ranged forces of the Born charges are left out in this cell, where the filled and empty levels at that k-point, which may be a defect's, lie within 0.5 eV, and the levels there are smeared by 0.05 eV. A mode's diffusivity sums its couplings to the others by the heat flux, and we gave that sum's delta function a Gaussian's standard deviation of 0.33 meV, which is four spacings of the lower half of the modes. The modes have Bose–Einstein statistics, and the structure is frozen at every temperature. Anharmonicity, the long free paths of sound waves, any electrons' heat and a film's interfaces are left out.", "known_error": "It usually reads low, and it failed its check on changes. For about 35 chalcogenide glasses and films at room temperature, it gave a median of about 0.75 of the measured value, and 0.6 to 1.15 for eight in ten. Most bulk selenides read about 0.7, as did Ge₂Sb₂Te₅, the best-measured film, while one laboratory's films and two Te-rich glasses mostly read high. It followed the changes among bulk Ge–Ga–Se glasses, but among like tellurides it did worse than assuming none. Other temperatures are unchecked, and many such glasses soften or crystallise below 600 K.", "cautions": ["Some of these results are doubtful; see the notes after them."], "at_300_k_w_per_m_k": 0.121, "along_x_y_and_z_at_300_k_w_per_m_k": [0.121, 0.12, 0.123], "by_temperature_w_per_m_k": {"100 K": 0.114, "150 K": 0.118, "200 K": 0.12, "250 K": 0.121, "300 K": 0.121, "400 K": 0.122, "500 K": 0.122, "600 K": 0.122}, "notes_on_the_results": {"cautions": ["In this cell, some interpolated modes away from Γ are imaginary, and are left out."]}}, "run_times": ["r²SCAN+rVV10 relaxation, perturbation theory and Allen–Feldman sums in our DFT code (100 atoms): 2,974 s on 16 vCPUs (AMD EPYC)."]}